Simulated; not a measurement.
{"formula": "KV3Sb5", "space_group": "P6/mmm", "property": "relaxed structure and formation energy", "method": {"name": "r²SCAN+rVV10", "program": "dft", "known_error": "On compounds with a large volume per atom in our tests, it missed measured formation enthalpies by 0.06 eV per atom and volumes by 1.7% on average. Its competing phases and elements may have used one too. Put on one zero, their energies agreed within 0.13 meV per atom in nine of ten, but about one magnetic run in fifty ended in another state."}, "notes": ["A learned potential took the relaxation's first steps, and DFT finished it. No distortion of lower symmetry was looked for, except any that an order of spins or orbitals brings, so the crystal may be unstable against one.", "The values with spin–orbit coupling rest on a further run, with no atom moved and the spins started along c. All the others leave it out.", "The hull is built from a list of measured and predicted phases of these elements, in the same method. Most of those were relaxed by a learned potential and then loosely by DFT, which in a few left the potential's cell as it was.", "In our tests the cohesive energies of 22 transition metals missed by 0.4 eV per atom on average, and a compound carries its elements' errors in proportion.", "The states at the Fermi level are averaged over about 0.1 eV.", "A label such as Sb1 counts that element's sites, in the structure's order.", "The formation energy is relative to bcc K, bcc V and rhombohedral Sb.", "Our list of phases has no other structure of this formula, so none was compared.", "A non-collinear magnetic order, of which none was calculated, may be lower.", "r²SCAN+rVV10 can give a metal moments that are too large, or that the real one lacks, and can choose the wrong order."], "caution": "Some of these results are doubtful; see the notes after them.", "structure": {"cell": {"a": 5.446, "c": 9.036}, "sites": [["K", "1a", 0, 0, 0], ["V", "3g", 0.5, 0, 0.5], ["Sb", "1b", 0, 0, 0.5], ["Sb", "4h", "1/3", "2/3", 0.2465]], "relaxed_in": "r²SCAN+rVV10", "before_relaxation": {"source": "a calculated one from the Open Quantum Materials Database", "space_group": "P6/mmm", "cell": {"a": 5.475, "c": 9.309}, "sites": [["K", "1a", 0, 0, 0], ["V", "3g", 0.5, 0, 0.5], ["Sb", "1b", 0, 0, 0.5], ["Sb", "4h", "1/3", "2/3", 0.255]]}}, "values": {"formation_energy_eV_per_atom": -0.3, "energy_above_hull_meV_per_atom": 25, "cohesive_energy_eV_per_atom": 3.6, "band_gap_eV": 0.0, "states_at_fermi_level_per_eV_per_atom": 0.32, "unenhanced_sommerfeld_coefficient_mJ_per_K2_per_mol_of_atoms": 0.76, "density_g_per_cm3": 5.73, "volume_Å3_per_atom": 25.79, "magnetic_order": "ferrimagnetic", "kind_of_order_is_decided_in_this_method": false, "net_moment_μB_per_formula_unit": 0.47, "formation_energy_with_spin_orbit_eV_per_atom": -0.299, "band_gap_with_spin_orbit_eV": 0.0, "states_at_fermi_level_with_spin_orbit_per_eV_per_atom": 0.36, "dimensions_of_bonding": 3, "is_polar": false, "nearest_neighbours_Å": {"V–Sb": 2.72, "V–V": 2.72, "K–Sb": 3.85}, "neighbours": {"K": "12 Sb at 3.85 Å [2 more Sb at 4.52 Å]", "V": "4 V at 2.72 Å and 6 Sb (2 at 2.72 and 4 at 2.78 Å)", "Sb1": "6 V at 2.72 Å", "Sb2": "3 V at 2.78 Å, 3 Sb at 3.14 Å and 3 K at 3.85 Å"}, "lowest_mixture_of_other_formulas": [{"formula": "V3Sb4", "space_group": "C2/m", "share_of_atoms": 0.778, "formation_energy_eV_per_atom": -0.257, "structure_is_from": "Alexandria"}, {"formula": "KSb", "space_group": "P2_1/c", "share_of_atoms": 0.222, "formation_energy_eV_per_atom": -0.567, "structure_is_from": "the Materials Project"}], "energy_above_that_mixture_meV_per_atom": 25}, "measured": ["Measured: band gap 0 eV (a metal, no gap)."], "notes_on_the_results": {"notes": ["The relaxed crystal is itself among the listed phases, one from OQMD.", "The magnetic order is undecided, since most of the net moment is that of V spins, alone or in chains or layers, on which the other spins' couplings largely cancel, and no order was obtained that differs only in that these alternate.", "In its magnetic order, a distortion strains the crystal by up to 0.5% and shifts atoms by up to 0.01 Å, which is averaged out in the structure that is given."]}, "run_times": {"relaxation_and_ground_state": ["r²SCAN+rVV10 single point, 4 runs (9 atoms): from 11 s (245 k-points, light settings) to 17 s (294 k-points, spin-polarised, light settings) on 4 vCPUs (AMD EPYC), summing to 58 s.", "r²SCAN+rVV10 single point, 10 runs (spin-polarised): from 10 s (9 atoms, 245 k-points, light settings) to 46 s (18 atoms, 256 k-points, light settings) on 16 vCPUs, summing to 3.2 min.", "r²SCAN+rVV10 relaxation, 5 runs (9 atoms, spin-polarised): from 14 s (196 k-points, 4 steps) to 19 s (245 k-points, 5 steps) on 16 vCPUs (AMD EPYC), summing to 82 s.", "r²SCAN+rVV10 single point (9 atoms, 75 k-points, spin-polarised): 72 s on 4 vCPUs (AMD EPYC).", "r²SCAN+rVV10 single point with band energies (9 atoms, 384 k-points, bands at 188 k-points, spin-polarised): 36 s on 16 vCPUs (AMD EPYC).", "r²SCAN+rVV10 single point with density of states (9 atoms, 108 k-points, 864-point k-mesh for the density of states, spin-polarised): 20 s on 16 vCPUs (AMD EPYC).", "r²SCAN+rVV10+SOC single point with density of states (9 atoms, 108 k-points, 864-point k-mesh for the density of states): 3.3 min on 16 vCPUs (AMD EPYC).", "Together these used 2.5 vCPU-hours."]}}